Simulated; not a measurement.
{"material": "amorphous Sb₂₉Ge₈Se₅₃Te₁₀", "nominal_atomic_percent": {"Ge": 8.0, "Sb": 29.0, "Se": 53.0, "Te": 10.0}, "how_its_cells_were_made": "A learned potential (a NEP) cooled 6 melts of about 100 atoms (starting temperature 1200 K) at 0.7 K/ps, under 0.3 GPa, and another, PET-MAD, annealed them. VASP, in r²SCAN+rVV10 without spin, then relaxed each glass's atoms and volume at 0 K. The melts were cooled under a load, which was chosen to bring six trial glasses near their measured densities. So fast a quench leaves more disorder than a real glass has, and the composition may really crystallise or unmix.", "cell": "Number 1 of 6. One cell's values scatter about the glass's.", "atoms_in_the_cell": {"Ge": 8, "Sb": 28, "Se": 52, "Te": 10}, "structure": {"method": "A learned potential's quench, last relaxed in r²SCAN+rVV10 by our DFT code.", "cubic_cell_side_angstrom": 14.512, "positions_angstrom": {"Ge": [[9.89, 4.1, 12.64], [2.17, 11.08, 13.38], [1.44, 7.47, 13.24], [1.33, 3.11, 8.63], [8.19, 5.17, 10.13], [10.35, 14.02, 10.72], [1.81, 12.33, 6.73], [3.85, 2.37, 2.89]], "Sb": [[8.12, 9.93, 2.32], [11.4, 8.98, 0.63], [7.15, 1.61, 12.64], [6.92, 6.81, 12.91], [4.49, 9.1, 10.99], [0.86, 13.92, 0.72], [14.38, 0.71, 4.83], [9.48, 12.54, 14.05], [11.76, 12.07, 3.22], [8.42, 11.31, 5.59], [4.79, 13.7, 0.08], [7.37, 3.52, 4.21], [4.33, 3.37, 7.1], [12.68, 9.27, 6.23], [10.6, 5.76, 6.85], [13.33, 5.0, 14.44], [11.89, 6.22, 3.09], [4.02, 0.46, 10.59], [12.64, 11.36, 11.92], [2.42, 5.07, 1.48], [10.97, 8.67, 9.73], [4.48, 10.31, 7.23], [7.0, 13.46, 8.42], [14.25, 6.41, 8.55], [2.39, 4.06, 12.02], [9.56, 0.74, 5.14], [4.23, 8.74, 1.69], [12.93, 13.37, 8.19]], "Se": [[1.9, 9.97, 6.72], [6.05, 12.19, 1.92], [4.29, 5.86, 4.77], [12.07, 12.27, 14.32], [13.68, 3.91, 8.16], [4.28, 1.75, 12.82], [1.19, 2.04, 10.74], [0.38, 5.91, 11.77], [8.39, 2.71, 6.46], [6.01, 5.18, 11.07], [8.14, 6.04, 7.97], [7.35, 13.67, 5.41], [9.4, 6.45, 11.88], [9.39, 0.07, 8.64], [10.12, 11.67, 11.14], [10.74, 6.44, 0.71], [5.36, 1.67, 4.56], [13.19, 9.69, 8.78], [12.08, 3.33, 12.85], [9.68, 5.66, 4.33], [10.92, 12.09, 5.74], [9.85, 0.58, 12.77], [0.94, 13.29, 8.74], [8.28, 3.76, 14.26], [3.18, 0.08, 2.08], [6.94, 0.52, 0.51], [12.62, 0.1, 10.47], [0.41, 7.75, 0.79], [8.95, 1.95, 2.93], [12.99, 4.01, 2.37], [1.21, 11.33, 1.06], [8.99, 9.63, 14.31], [7.05, 9.0, 11.46], [11.86, 6.23, 9.64], [13.56, 6.79, 6.01], [1.21, 9.48, 11.92], [2.83, 4.93, 8.75], [10.28, 8.4, 6.82], [4.47, 10.56, 13.31], [3.96, 13.14, 6.51], [9.47, 12.86, 2.23], [0.27, 12.65, 4.92], [3.62, 6.56, 13.62], [2.38, 1.65, 7.09], [12.17, 8.81, 12.23], [1.97, 3.49, 3.67], [10.47, 9.2, 3.18], [12.74, 1.06, 6.82], [4.25, 11.28, 9.63], [7.92, 10.93, 8.09], [4.77, 3.8, 1.28], [9.37, 3.16, 10.48]], "Te": [[6.67, 7.39, 2.24], [4.8, 7.59, 8.18], [2.57, 7.36, 3.6], [4.48, 10.92, 3.47], [6.06, 7.44, 5.64], [5.89, 2.04, 9.06], [6.43, 13.43, 11.38], [12.38, 0.35, 2.87], [1.53, 13.43, 12.5], [1.0, 2.98, 14.3]]}}, "density": {"method": "The volume that VASP's r²SCAN+rVV10 gave after the learned potential's quench.", "known_error": "It was about 4% under the measured density in 32 chalcogenide glasses and films.", "g_per_cm3": 5.09}, "thermal_conductivity": {"method": "Calculated by the harmonic theory of Allen and Feldman, in r²SCAN+rVV10 without spin, by our plane-wave PAW DFT code. That relaxed the cell's atoms again at its volume, to 0.003 eV/Å, and found its force constants by perturbation theory, at 300 eV and Γ. They were interpolated to 4×4×4 wavevectors, with the long-ranged forces of the Born charges. A mode's diffusivity sums its couplings to the others by the heat flux, and we gave that sum's delta function a Gaussian's standard deviation of 0.34 meV, which is four spacings of the lower half of the modes. The modes have Bose–Einstein statistics, and the structure is frozen at every temperature. Anharmonicity, the long free paths of sound waves, any electrons' heat and a film's interfaces are left out.", "known_error": "It usually reads low, and it failed its check on changes. For about 35 chalcogenide glasses and films at room temperature, it gave a median of about 0.75 of the measured value, and 0.6 to 1.15 for eight in ten. Most bulk selenides read about 0.7, as did Ge₂Sb₂Te₅, the best-measured film, while one laboratory's films and two Te-rich glasses mostly read high. It followed the changes among bulk Ge–Ga–Se glasses, but among like tellurides it did worse than assuming none. Other temperatures are unchecked, and many such glasses soften or crystallise below 600 K.", "cautions": ["Some of these results are doubtful; see the notes after them."], "at_300_k_w_per_m_k": 0.162, "along_x_y_and_z_at_300_k_w_per_m_k": [0.146, 0.161, 0.179], "by_temperature_w_per_m_k": {"100 K": 0.147, "150 K": 0.156, "200 K": 0.16, "250 K": 0.161, "300 K": 0.162, "400 K": 0.163, "500 K": 0.164, "600 K": 0.164}, "notes_on_the_results": {"cautions": ["In this cell, some interpolated modes away from Γ are imaginary, and are left out."]}}, "dielectric_response": {"method": "Perturbation theory in r²SCAN+rVV10 by our DFT code, on one shifted k-point, with the ions' part from the harmonic modes at Γ. One soft mode can dominate that part in a cell.", "known_error": "These weren't checked against measurements, and defect levels in a quenched cell's gap can inflate them. In 99 chalcogenide cells the electronic constant was a median 6% above that of a method in VASP, and the static one 9%. In this cell, the program warned that the k-points may be too few for this response.", "electronic_dielectric_constant": 10.2, "static_dielectric_constant": 25.6, "mean_born_charges_e": {"Ge": 2.65, "Sb": 3.3, "Se": -1.91, "Te": -1.42}}, "run_times": ["r²SCAN+rVV10 relaxation, perturbation theory with a field and Allen–Feldman sums in our DFT code (98 atoms): 1,143 s on 16 vCPUs (AMD EPYC)."]}